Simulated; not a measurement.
{"formula": "Ba2CeCdSe5", "space_group": "Cmc2_1", "property": "Bader charges", "method": {"name": "r²SCAN+rVV10, with Bader's analysis of the density", "program": "our DFT code", "known_error": "In our tests on over 100 crystals, our DFT code's and VASP's mean charges of an element differed by 0.01 e in the median, and by about 0.3 e at most, in perchlorates, where our DFT code's match a calculation with all the electrons."}, "notes": ["Sites are numbered by element in the order of the structure's list, and are given only where an element's atoms differ by 0.05 e or more.", "A Bader charge is not an oxidation state: in a salt it's usually smaller, and in an alloy it also counts how the atoms share the space.", "Our own script averages the atoms' charges, and gives any maximum of the density on a bond between two like atoms of a non-metal or metalloid to those atoms.", "The remaining notes are on the crystal's structure and ground state.", "r²SCAN leaves the 4f electron of trivalent Ce at the Fermi level, which can make an insulator a metal. A partly filled 4f shell has several states in r²SCAN, and a calculation can end in one that is up to 0.1 eV per atom above the lowest."], "caution": "The crystal's structure or ground state is in some doubt; see the notes after the results.", "structure": {"cell": {"a": 4.369, "b": 18.567, "c": 13.258}, "sites": [["Ba", "4a", 0, 0.1105, 0], ["Ba", "4a", 0, 0.1263, 0.3735], ["Ce", "4a", 0, 0.2073, 0.6723], ["Cd", "4a", 0, 0.4533, 0.2388], ["Se", "4a", 0, 0.0552, 0.6293], ["Se", "4a", 0, 0.2885, 0.0313], ["Se", "4a", 0, 0.307, 0.3167], ["Se", "4a", 0, 0.3569, 0.6835], ["Se", "4a", 0, 0.496, 0.9182]], "relaxed_in": "r²SCAN+rVV10", "starting_structure": "a calculated one from the Alexandria database"}, "values": {"mean_charges_e": {"Ba": 1.46, "Ce": 1.84, "Cd": 0.73, "Se": -1.1}, "charges_of_unlike_sites_e": {"Se1": -0.9, "Se2": -1.12, "Se3": -1.13, "Se4": -1.2, "Se5": -1.12}, "mean_basin_volumes_Å3": {"Ba": 27.2, "Ce": 19.8, "Cd": 20.8, "Se": 34.8}}, "ground_state": {"method": "r²SCAN+rVV10", "program": "our DFT code", "energy_above_hull_meV_per_atom": 7, "magnetic_order": "none"}, "notes_on_the_results": {"notes": ["The remaining notes are on the crystal's structure and ground state.", "At its size, the gap in r²SCAN+rVV10 is typically 20 to 40% too narrow, by our tests, and can be under half the real one.", "Its Ce comes out tetravalent, with no moment, which is doubtful in a compound without N, O, F or Cl: in our tests Ce was trivalent in all 30 such compounds that had a gap and a measured structure, though most of their formulas ask for that. So the real crystal, if it exists, may have moments on Ce, and then a narrower gap or none, whatever the method's usual error."]}, "run_times": {"this_property": ["Our DFT code, r²SCAN+rVV10 single point with Bader charges (18 atoms, 80 k-points): 73 s on 16 vCPUs (Intel Xeon)."]}}